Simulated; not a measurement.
{"formula": "Li3PmHo2Te6", "space_group": "C2/m", "property": "band gap", "method": {"name": "HSE06, without phonons or spin–orbit coupling, but for the values that name the coupling", "program": "our DFT code", "known_error": "In our tests on six semiconductors with 4f electrons in the core, HSE06's gap was narrower than the measured one, mostly an edge of absorption, by 0.35 eV on average and by up to 0.6."}, "notes": ["HSE06's band edges were sought on its k-mesh, at points where the ground state's bands lie at or near their edges, and where its own levels pointed to a narrower gap. So a place that symmetry doesn't fix is usually taken from those bands, and is only rough.", "Real 4f levels can lie within the gap, and absorb light below it.", "Coordinates of k are in the reciprocal axes of the conventional cell.", "The remaining notes are on the crystal's structure and ground state.", "Pm and Ho are calculated as trivalent, with their 4f electrons held in the core, so those moments and levels are left out. Their PAW files are pslibrary's, regenerated with an added f projector that was set by agreement with VASP.", "The ground state's values with spin–orbit coupling are our DFT code's without it, plus the changes that VASP finds in r²SCAN, since our DFT code can't add it with our PAW files that hold 4f electrons in the core."], "caution": "The crystal's structure or ground state is in some doubt; see the notes after the results.", "values": {"band_gap_eV": 1.48, "gap_type": "indirect", "valence_top_at": "Γ", "conduction_bottom_at": "zone-boundary point k = (0.5, 0.5, −0.5)", "least_direct_gap_eV": 2.18, "least_direct_gap_at": "near k = (0, 0.74, 0)", "band_gap_with_spin_orbit_eV": 1.2, "least_direct_gap_with_spin_orbit_eV": 2.06}, "structure": {"cell": {"a": 7.511, "b": 13.011, "c": 7.451, "beta": 109.59}, "sites": [["Li", "2a", 0, 0, 0], ["Li", "4g", 0, 0.3346, 0], ["Pm", "2d", 0, 0.5, 0.5], ["Ho", "4h", 0, 0.1668, 0.5], ["Te", "4i", 0.2445, 0, 0.7565], ["Te", "8j", 0.2445, 0.1704, 0.2443]], "relaxed_in": "r²SCAN+rVV10", "starting_structure": "a calculated one from the Alexandria database"}, "ground_state": {"method": "r²SCAN+rVV10", "program": "our DFT code", "energy_above_hull_meV_per_atom": 0, "band_gap_eV": 1.17, "band_gap_with_spin_orbit_eV": 0.89, "magnetic_order_without_4f_moments": "none"}, "notes_on_the_results": {"notes": ["The gap with spin–orbit coupling is HSE06's, less the 0.28 eV that the coupling takes from the gap in VASP's r²SCAN on this structure. That is only an estimate, and may be too wide, since VASP's band edges weren't searched for. The least direct gap with it is estimated in the same way. The coupling can't be added in our DFT code, since our PAW files with 4f electrons in the core are only scalar-relativistic.", "The remaining notes are on the crystal's structure and ground state.", "The ground state's band edges weren't searched for again with spin–orbit coupling, so its gap with that may be too wide."]}, "run_times": {"this_property": ["Our DFT code, HSE06 single point with band energies (12 atoms, 48 k-points, bands at 2 k-points): 21 min on 16 vCPUs (Intel Xeon)."]}}